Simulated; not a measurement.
{"formula": "NiCrO4", "space_group": "Cmcm", "property": "effective masses", "method": {"name": "r²SCAN+U without spin–orbit coupling or phonons, as the bare bands' conductivity masses, averaged over each edge's carriers at 300 K", "program": "The DFT code and BoltzTraP2 26.3.1", "known_error": "We have no test on magnets or on bands as narrow as its electrons', whose masses depend strongly on the functional and the U, and whose real carriers often hop as small polarons."}, "notes": ["A carrier's mass is the harmonic mean over directions.", "The distance to the next band is the least at one k-point, among the states within 0.1 eV of the edge.", "The moments are held in their order, which a real crystal may have lost at 300 K. Another order, even of nearly the same energy, can halve or double a heavy mass.", "These masses can depend strongly on the U, and with the same U two codes differed by a quarter in one of our tests. Real carriers in such a crystal may hop as small polarons, which are left out.", "The remaining notes are on the crystal's structure and ground state.", "In our tests on oxides of divalent Mn or Ni, the gap in r²SCAN with a U was mostly too narrow, by up to 1.8 eV.", "r²SCAN+U can choose the wrong magnetic order, or give one to a crystal that really has none."], "values": {"electron_mass_mₑ": 3.2, "electron_masses_by_direction_mₑ": {"along b": 2.4, "along c": 2.8, "along a": 6.1}, "electron_density_of_states_mass_mₑ": 4.6, "effective_density_of_conduction_states_at_300_K_per_cm3": 2.5e+20, "distance_to_the_next_conduction_band_of_its_spin_eV": 0.04, "hole_mass_mₑ": 2.4, "hole_masses_by_direction_mₑ": {"along a": 2.1, "along b": 2.5, "along c": 2.8}, "hole_density_of_states_mass_mₑ": 2.9, "effective_density_of_valence_states_at_300_K_per_cm3": 1.3e+20, "distance_to_the_next_valence_band_of_its_spin_eV": 0.02}, "structure": {"cell": {"a": 5.466, "b": 8.221, "c": 6.171}, "sites": [["Ni", "4a", 0, 0, 0], ["Cr", "4c", 0, 0.3578, 0.25], ["O", "8f", 0, 0.2438, 0.0383], ["O", "8g", 0.254, 0.4746, 0.25]], "relaxed_in": "r²SCAN+U (U = 2.4 eV on Ni and 1 eV on Cr)", "starting_structure": "a measured one from the Crystallography Open Database"}, "ground_state": {"method": "r²SCAN+U", "program": "dft", "energy_above_hull_meV_per_atom": 0, "magnetic_order": "antiferromagnetic"}, "notes_on_the_results": {"notes": ["The magnetic cell is twice as large as the crystal's primitive cell. That folds the bands, so the next band can be the same one, brought from another wavevector."]}, "run_times": {"this_property": ["r²SCAN+U single point with band energies, 7 runs (24 atoms, 144 k-points, spin-polarised): from 18 s (bands at 4 k-points) to 2.0 min (bands at 320 k-points) on 16 vCPUs, summing to 5.9 min.", "BoltzTraP2, band interpolation and Boltzmann transport (24 atoms, 24 bands, 408 irreducible k-points): 21 s on 4 vCPUs (AMD EPYC).", "Together these used 96 vCPU-minutes."]}}